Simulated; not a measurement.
{"formula": "NaMnAm3Ti3O12", "space_group": "P1", "property": "Bader charges", "method": {"name": "r²SCAN+U (U = 1.7 eV on Mn and 1.4 eV on Ti), with Bader's analysis of the density", "program": "our DFT code", "known_error": "In our tests on over 100 crystals, our DFT code's and VASP's mean charges of an element differed by 0.01 e in the median, and by about 0.3 e at most, in perchlorates, where our DFT code's match a calculation with all the electrons."}, "notes": ["A Bader charge is not an oxidation state: in a salt it's usually smaller, and in an alloy it also counts how the atoms share the space.", "Our own script averages the atoms' charges, and gives any maximum of the density on a bond between two like atoms of a non-metal or metalloid to those atoms.", "The values leave out spin–orbit coupling.", "The remaining notes are on the crystal's structure and ground state.", "One compound that might be among its lowest competing phases, Na₅Mn₆Am₁₁Ti₁₀O₄₈ (structure by analogy, space group P1, with 80 atoms in its primitive cell), went uncalculated, so the energy above the hull may be too low.", "Nearly all the compounds of Am from which the hull is built are copies of like elements' compounds, so a missing competing phase is likelier than usual.", "A partly filled 5f shell has several states in r²SCAN, and a calculation can end in one that is up to 0.1 eV per atom above the lowest, with another gap and another ranking of the magnetic orders. In our tests against measurement, r²SCAN bound trivalent americium too weakly, by about 0.8 eV for each Am atom, and tetravalent by 0.4. So it can make americium divalent where it really isn't.", "The ground state's moments on americium are the spins alone, without the orbital moments that spin–orbit coupling brings. In trivalent americium, the usual kind, the orbital moment cancels the spin, so americium may really have no moment.", "r²SCAN puts the filled 5f levels of americium too high and the empty ones too low, so the real gap may be much wider than r²SCAN's, as it was by 1.5 to 2 eV in our tests of three dioxides.", "r²SCAN+U can choose the wrong magnetic order, or give one to a crystal that really has none."], "caution": "The crystal's structure or ground state is in some doubt; see the notes after the results.", "values": {"mean_charges_e": {"Na": 0.89, "Mn": 1.57, "Am": 2.09, "Ti": 2.35, "O": -1.31}, "mean_basin_volumes_Å3": {"Na": 8.2, "Mn": 8.8, "Am": 16.7, "Ti": 6.8, "O": 12.4}}, "structure": {"cell": {"a": 5.431, "b": 5.574, "c": 7.819, "alpha": 89.86, "beta": 90.22, "gamma": 90.11}, "sites": [["Na", "1a", 0.009, 0.0072, 0.0062], ["Mn", "1a", 0.5071, 0.9845, 0.2437], ["Am", "1a", 0.007, 0.9356, 0.4932], ["Am", "1a", 0.4945, 0.4334, 0.4948], ["Am", "1a", 0.5101, 0.5323, 0.0051], ["Ti", "1a", 0.0075, 0.4691, 0.7506], ["Ti", "1a", 0.003, 0.4775, 0.2402], ["Ti", "1a", 0.5178, 0.9787, 0.7583], ["O", "1a", 0.0788, 0.4517, 0.9961], ["O", "1a", 0.1914, 0.1957, 0.3058], ["O", "1a", 0.2053, 0.1934, 0.7006], ["O", "1a", 0.2974, 0.6826, 0.713], ["O", "1a", 0.3071, 0.6603, 0.285], ["O", "1a", 0.4322, 0.959, 0.9851], ["O", "1a", 0.5861, 0.0033, 0.512], ["O", "1a", 0.6941, 0.2939, 0.7804], ["O", "1a", 0.6946, 0.3123, 0.2193], ["O", "1a", 0.7972, 0.775, 0.7851], ["O", "1a", 0.8296, 0.7732, 0.2214], ["O", "1a", 0.9295, 0.5026, 0.5059]], "relaxed_in": "r²SCAN+U (U = 1.7 eV on Mn and 1.4 eV on Ti)", "starting_structure": "a guess, made by putting other elements into another crystal's structure, with its cell estimated from like compounds, by learned potentials and a fit to DFT's volumes"}, "ground_state": {"method": "r²SCAN+U", "program": "our DFT code", "energy_above_hull_meV_per_atom": 26, "magnetic_order": "antiferromagnetic"}, "notes_on_the_results": {"notes": ["The remaining notes are on the crystal's structure and ground state.", "The ground state's band edges weren't searched for again with spin–orbit coupling, so its gap with that may be too wide."]}, "run_times": {"this_property": ["Our DFT code, r²SCAN+U single point with Bader charges (40 atoms, 210 k-points, spin-polarised): 9.5 min on 32 vCPUs (Intel Xeon)."]}}